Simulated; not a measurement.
{"formula": "LiZnGaF6", "space_group": "P4_2nm", "property": "spin–orbit splittings at the band edges", "method": {"name": "r²SCAN with spin–orbit coupling", "program": "dft", "known_error": "In our tests on 11 semiconductors with no atom heavier than tellurium, r²SCAN's split-off energies were typically 5% under the measured ones (in Carrier and Wei, arXiv:cond-mat/0403409), while its gaps are usually too narrow, and its spin splittings have had only one test against measurement (Sakano et al., arXiv:1205.3005)."}, "notes": ["The bands, and so the gap, were made self-consistent with spin–orbit coupling, with no atom moved.", "The remaining notes are on the crystal's structure and ground state.", "The gap of a halide in r²SCAN is typically 25 to 35% too narrow, by our tests."], "values": {"r²SCAN_gap_without_the_coupling_eV": 5.7, "r²SCAN_gap_with_the_coupling_eV": 5.69, "valence_top_at": "R", "conduction_bottom_at": "Γ", "valence_spin_splitting_meV": 0, "valence_spin_splitting_coefficient_α_eV_Å": "under 0.05", "conduction_spin_splitting_meV": 0, "conduction_spin_splitting_coefficient_α_eV_Å": "under 0.05"}, "structure": {"cell": {"a": 4.624, "c": 9.029}, "sites": [["Li", "2a", 0, 0, 0], ["Zn", "2a", 0, 0, 0.33], ["Ga", "2a", 0, 0, 0.6658], ["F", "4c", 0.1923, 0.1923, 0.8229], ["F", "4c", 0.193, 0.193, 0.5086], ["F", "4c", 0.2096, 0.2096, 0.1653]], "relaxed_in": "r²SCAN", "starting_structure": "a guess, made by putting other elements into another crystal's structure, and relaxing or resizing it with learned potentials"}, "ground_state": {"method": "r²SCAN", "program": "dft", "energy_above_hull_meV_per_atom": 0, "magnetic_order": "none"}, "notes_on_the_results": {"notes": ["Without the coupling, neither edge is a threefold level that lies clear of the other bands, so no split-off energy is given.", "Spins at the valence edge: the band's two branches lie within 1 meV of each other. Near R they have no splitting that is linear in k, or one with a coefficient under 0.05 eV Å. The fit gives about 0.040, which is too small to be resolved here.", "Spins at the conduction edge: the band's two branches lie within 1 meV of each other. Near Γ they have no splitting that is linear in k, or one with a coefficient under 0.05 eV Å."]}, "run_times": {"this_property": ["r²SCAN+SOC single point with band energies (18 atoms, 75 k-points, with a search for the band edges over many further k-points): 51 s on 16 vCPUs (Intel Xeon)."]}}